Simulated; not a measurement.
{"formula": "BaCaAuTe3", "space_group": "Cmcm", "property": "Bader charges", "method": {"name": "r²SCAN+rVV10, with Bader's analysis of the density", "program": "our DFT code", "known_error": "In our tests on over 100 crystals, our DFT code's and VASP's mean charges of an element differed by 0.01 e in the median, and by about 0.3 e at most, in perchlorates, where our DFT code's match a calculation with all the electrons."}, "notes": ["Sites are numbered by element in the order of the structure's list, and are given only where an element's atoms differ by 0.05 e or more.", "A Bader charge is not an oxidation state: in a salt it's usually smaller, and in an alloy it also counts how the atoms share the space.", "Our own script averages the atoms' charges, and gives any maximum of the density on a bond between two like atoms of a non-metal or metalloid to those atoms.", "Electrons between the atoms, as in an electride, count as an atom's unless the density has a maximum there.", "The values leave out spin–orbit coupling."], "structure": {"cell": {"a": 4.52, "b": 14.639, "c": 11.653}, "sites": [["Ba", "4c", 0, 0.2449, 0.25], ["Ca", "4a", 0, 0, 0], ["Au", "4c", 0, 0.5337, 0.25], ["Te", "4c", 0, 0.9271, 0.25], ["Te", "8f", 0, 0.3539, 0.5584]], "relaxed_in": "r²SCAN+rVV10", "starting_structure": "a calculated one from the Alexandria database"}, "values": {"mean_charges_e": {"Ba": 1.4, "Ca": 1.45, "Au": -0.39, "Te": -0.82}, "charges_of_unlike_sites_e": {"Te1": -0.67, "Te2": -0.9}, "mean_basin_volumes_Å3": {"Ba": 27.9, "Ca": 14.4, "Au": 26.4, "Te": 41.3}}, "ground_state": {"method": "r²SCAN+rVV10", "program": "our DFT code", "energy_above_hull_meV_per_atom": 92, "magnetic_order": "none"}, "run_times": {"this_property": ["Our DFT code, r²SCAN+rVV10 single point with Bader charges (12 atoms, 288 k-points): 28 s on 16 vCPUs (Intel Xeon)."]}}